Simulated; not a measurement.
{"formula": "Rb4Tl3AgCl8", "space_group": "R-3m", "property": "relaxed structure and formation energy", "method": {"name": "r²SCAN+rVV10", "program": "our DFT code"}, "notes": ["The values with spin–orbit coupling rest on a further run, with no atom moved. All the others leave it out. In our tests on six compounds, our DFT code and VASP differed by 0.01 eV per atom on average in the coupling's effect on the formation energy.", "The hull is built from a list of measured and predicted phases of these elements, in the same method. Most of those were relaxed by a learned potential and then loosely by DFT, which in a few left the potential's cell as it was.", "In our tests the cohesive energies of 22 transition metals missed by 0.4 eV per atom on average, and a compound carries its elements' errors in proportion.", "Without spin–orbit coupling, which lowers free atoms of Tl, Pb, Bi and Po, the cohesive energy is too high.", "A label such as Rb1 counts that element's sites, in the structure's order.", "The formation energy is relative to bcc Rb, hcp Tl, fcc Ag and Cl₂ molecules.", "Our list of phases has no other structure of this formula, so none was compared.", "r²SCAN+rVV10 puts Cu's and Ag's filled d levels too high, so such a compound's gap is typically 1 to 2 eV too narrow, and can close.", "With spin–orbit coupling a gap in r²SCAN+rVV10 is usually too narrow, so it needn't be nearer the real one than the gap without."], "caution": "Some of these results are doubtful; see the notes after them.", "structure": {"cell": {"a": 9.051, "c": 21.547}, "sites": [["Rb", "3a", 0, 0, 0], ["Rb", "9e", 0.5, 0, 0], ["Tl", "9d", 0.5, 0, 0.5], ["Ag", "3b", 0, 0, 0.5], ["Cl", "6c", 0, 0, 0.2486], ["Cl", "18h", 0.1547, 0.8453, 0.5757]], "relaxed_in": "r²SCAN+rVV10", "before_relaxation": {"source": "a calculated one from the Alexandria database", "space_group": "C2/m", "cell": {"a": 15.908, "b": 9.164, "c": 9.089, "beta": 123.79}, "sites": [["Rb", "2a", 0, 0, 0], ["Rb", "2b", 0, 0.5, 0], ["Rb", "4f", 0.25, 0.25, 0.5], ["Tl", "2c", 0, 0, 0.5], ["Tl", "4e", 0.25, 0.25, 0], ["Ag", "2d", 0, 0.5, 0.5], ["Cl", "4i", 0.242, 0, 0.2391], ["Cl", "4i", 0.2489, 0, 0.7516], ["Cl", "8j", 0.0014, 0.278, 0.7195]]}}, "values": {"formation_energy_eV_per_atom": -1.63, "energy_above_hull_meV_per_atom": 54, "cohesive_energy_eV_per_atom": 3.13, "band_gap_eV": 3.81, "density_g_per_cm3": 4.39, "volume_Å3_per_atom": 31.85, "magnetic_order": "none", "formation_energy_with_spin_orbit_eV_per_atom": -1.597, "band_gap_with_spin_orbit_eV": 3.62, "dimensions_of_bonding": 3, "is_polar": false, "nearest_neighbours_Å": {"Ag–Cl": 2.92, "Tl–Cl": 3.15, "Rb–Cl": 3.19}, "neighbours": {"Rb1": "6 Cl at 3.42 Å [RbCl₆ octahedron]", "Rb2": "6 Cl (2 at 3.19 and 4 at 3.20 Å) [RbCl₆ octahedron, angles 82 to 98°]", "Tl": "6 Cl (2 at 3.15 and 4 at 3.16 Å) [TlCl₆ octahedron, angles 80 to 100°]", "Ag": "6 Cl at 2.92 Å [AgCl₆ octahedron]", "Cl1": "3 Tl at 3.15 Å and 3 Rb at 3.19 Å", "Cl2": "1 Ag at 2.92 Å, 2 Tl at 3.16 Å and 3 Rb (2 at 3.20 and 1 at 3.42 Å)"}, "lowest_mixture_of_other_formulas": [{"formula": "TlCl", "space_group": "Pm-3m", "share_of_atoms": 0.375, "formation_energy_eV_per_atom": -1.214, "structure_is_from": "the Materials Project"}, {"formula": "Rb2AgCl3", "space_group": "Pnma", "share_of_atoms": 0.375, "formation_energy_eV_per_atom": -1.755, "structure_is_from": "the Materials Project"}, {"formula": "RbCl", "space_group": "Pm-3m", "share_of_atoms": 0.25, "formation_energy_eV_per_atom": -2.282, "structure_is_from": "the Materials Project"}], "energy_above_that_mixture_meV_per_atom": 54}, "notes_on_the_results": {"notes": ["DFT reaches this structure both by itself and after a learned potential has taken the relaxation's first steps. No distortion of lower symmetry was looked for, except any that an order of spins or orbitals brings, so the crystal may be unstable against one.", "The crystal's relaxation began in space group C2/m with 16 atoms in the primitive cell, and ended within 0.03 Å of the higher symmetry of space group R-3m.", "Through its 6 Cl, Tl shares edges with 4 Tl and 2 Ag. Through its 6 Cl, Ag shares edges with 6 Tl. That count leaves out Rb.", "The RbCl in the mixture lies 5 meV per atom below its usual form, which is in space group Fm-3m (COD 9009736).", "No moments survive from a start with parallel spins.", "Whether the band gap is direct is left open, since the calculated cell is nearly 4 copies of a smaller one, whose bands it folds together."], "on_the_method": {"known_error": "On compounds with a large volume per atom in our tests, it missed measured formation enthalpies by 0.06 eV per atom and volumes by 1.7% on average. Its competing phases and elements may have used any of our builds. Put on one zero, their energies agreed within 0.13 meV per atom in nine of ten, but about one magnetic run in fifty ended in another state."}}, "run_times": {"relaxation_and_ground_state": ["The learned potential PET-MAD, first guess at the structure, which DFT may not use (16 atoms): 11 s on 4 vCPUs (AMD EPYC).", "Our DFT code, r²SCAN+rVV10 single point (16 atoms, 24 k-points, spin-polarised): 11 s on 16 vCPUs (Intel Xeon).", "Our DFT code, r²SCAN+rVV10 single point, 2 runs (16 atoms, 16 k-points): 5 s and 10 s (spin-polarised) on 4 vCPUs (AMD EPYC).", "Our DFT code, r²SCAN+rVV10 relaxation, 4 runs (16 atoms): from 5 s (16 k-points, 4 steps) to 10 s (24 k-points, 8 steps) on 16 vCPUs (AMD EPYC), summing to 31 s.", "Our DFT code, r²SCAN+rVV10 single point with band energies, 2 runs (16 atoms, 24 k-points): 6 s (bands at 17 k-points) and 7 s (bands at 66 k-points) on 16 vCPUs (AMD EPYC).", "Our DFT code, r²SCAN+rVV10+SOC single point with band energies, 2 runs (16 atoms, 16 k-points): 7 s (bands at 9 k-points) and 24 s (with a search for the band edges over many further k-points) on 16 vCPUs.", "Together these used 25 vCPU-minutes."]}}